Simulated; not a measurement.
{"material": "amorphous La₃₉Sc₃₁Al₃₀ oxide", "family": "amorphous high-κ oxides", "design": {"base": "La", "second": "Al", "second_percent": 30, "third": "Sc", "third_percent": 31, "fourth": null, "fourth_percent": 0, "nitrogen": 0}, "nominal_atomic_percent": {"Al": 12.0, "La": 15.6, "O": 60.0, "Sc": 12.4}, "method": "One cell of this glass, which learned potentials quenched from the melt and DFT then relaxed. One cell's values scatter about the glass's. Springs kept the hot anions from pairing. So fast a quench leaves more disorder than a real glass has, and the composition may really crystallise or unmix. VASP then calculated the cells in r²SCAN+rVV10 at one k-point, without spin. A cell counts as relaxed if no force is over 0.15 eV/Å. A learned potential proposes how the ions follow a strain or a field, and directions in which it slides are pinned. That can leave one cell's modulus a fifth too high. The moduli are Voigt's averages, an upper bound. Neighbours are counted within 1.32 times the cation's usual distance to its three nearest anions, and their means are over the cations. The mean bond length averages each kind of bond's median. The formation energy is from the elements' crystals and molecules, whose runs had their own cutoff and k-meshes, with no correction. The electrons' responses are plain r²SCAN's. The spectrum is of independent electrons on a finer mesh, with the empty bands raised by HSE06's shift. Tauc's line is fitted where α is 30,000 to 200,000 per cm, and no gap is given where it ends well below the cells' lowest transitions. The index is at 633 nm, from ε∞ in a finite field, with that spectrum's dispersion.", "check_against_measurements": {"summary": "Against measurements on dense films and bulk glasses of oxides and oxynitrides, this method's mean error, and its root-mean-square error in a change, were: density 1% low and 5% (45 cases); Young's modulus 18% low and 21% (29 cases); index 1% high and 3% (34 cases); dielectric constant κ 3% low and 37% (76 cases); Tauc gap 13% low and 23% (31 cases, and 1 with no value). Over amorphous materials of all sorts, they were 1% high and 2% for 50 bond lengths, and 1% high and 13% for 53 coordination numbers. No formation energy or thermal conductivity was compared.", "properties": {"density": {"bar": "met", "least_change_taken_as_resolved": "12%"}, "Young's modulus": {"bar": "missed, with an error in a change of 21% (23% among films), against a bar of 11% and 64% for predicting no change", "least_change_taken_as_resolved": "26%"}, "refractive index": {"bar": "missed, with an error in a change of 4.1% among films, against a bar of 3.5% and 19% for predicting no change", "least_change_taken_as_resolved": "7%"}, "dielectric constant κ": {"bar": "missed, with an error in a change of 37% (45% among films), against a bar of 15% and 90% for predicting no change", "least_change_taken_as_resolved": "57%"}, "Tauc gap": {"bar": "missed, with an error in a change of 23%, against a bar of 9% and 39% for predicting no change", "least_change_taken_as_resolved": "26%"}, "mean bond length": {"bar": "missed, with an error in a change of 2.7% among films, against a bar of 2% and 22% for predicting no change", "least_change_taken_as_resolved": "4%"}, "mean coordination number": {"bar": "missed, with an error in a change of 13% (15% among films), against a bar of 10% and 69% for predicting no change", "least_change_taken_as_resolved": "17%"}}}, "known_limit": "In the comparison with measurements, five of nine films with much La or Zr had a calculated κ of 1.6 to 1.8 times the measured one, though two of LaLuO₃ had a third too little. So a rise in κ that comes from adding either may not be real.", "atoms_in_the_cell": {"Al": 12, "La": 15, "O": 60, "Sc": 13}, "density_g_per_cm3": 4.766, "youngs_modulus_gpa": 106.443, "mean_coordination": 5.775, "mean_bond_length_angstrom": 2.209, "formation_energy_ev_per_atom": -3.606, "static_dielectric_constant": 20.845, "refractive_index": 1.966, "tauc_gap_ev": 5.399, "bulk_modulus_gpa": 81.058, "shear_modulus_gpa": 41.542, "electronic_dielectric_constant": 3.759, "hse06_gap_between_levels_at_gamma_ev": 5.308, "failures": [], "structure_from_the_learned_potential": {"cubic_cell_side_angstrom": 11.13, "positions_angstrom": {"Al": [[1.744, 3.439, 5.165], [10.322, 4.401, 3.294], [2.075, 3.742, 2.035], [9.884, 7.221, 9.907], [11.126, 10.822, 8.478], [4.72, 1.7, 1.968], [2.48, 1.704, 0.043], [8.38, 1.472, 4.464], [7.85, 4.135, 5.038], [10.487, 1.833, 6.604], [9.607, 7.31, 4.989], [2.518, 10.476, 9.307]], "La": [[10.695, 0.723, 0.654], [1.986, 6.357, 10.06], [7.887, 2.711, 1.424], [7.134, 10.307, 2.219], [2.027, 6.862, 4.781], [10.394, 7.79, 1.943], [5.199, 1.241, 5.151], [5.189, 4.424, 10.344], [3.094, 10.065, 2.719], [2.402, 2.764, 8.128], [10.466, 4.947, 7.546], [7.345, 6.648, 7.973], [8.068, 9.949, 6.693], [5.421, 0.786, 9.636], [6.048, 7.299, 4.245]], "O": [[8.782, 8.29, 8.725], [6.644, 5.087, 4.247], [6.977, 2.858, 9.468], [3.316, 0.761, 1.217], [9.146, 5.561, 9.559], [8.024, 0.391, 0.322], [9.4, 8.463, 0.014], [9.772, 0.849, 5.37], [3.94, 10.016, 10.15], [6.272, 6.631, 10.043], [10.333, 9.936, 7.146], [3.322, 4.819, 8.911], [2.714, 2.023, 5.597], [0.672, 0.958, 7.419], [7.287, 2.511, 5.561], [7.646, 7.945, 2.361], [9.082, 3.354, 4.04], [0.649, 4.123, 9.298], [3.605, 2.41, 10.041], [7.464, 11.124, 8.657], [4.947, 8.248, 2.376], [6.477, 9.188, 11.033], [10.022, 8.838, 4.227], [9.991, 6.051, 3.8], [3.234, 10.948, 7.764], [8.254, 4.803, 6.6], [9.268, 2.408, 7.717], [9.001, 0.911, 2.832], [6.099, 2.524, 3.113], [1.108, 9.521, 8.947], [1.561, 0.667, 10.082], [3.602, 3.03, 2.614], [1.973, 7.806, 2.649], [9.843, 4.274, 1.645], [5.704, 4.896, 7.697], [5.673, 2.241, 0.571], [3.903, 5.807, 3.6], [9.551, 2.606, 10.825], [3.971, 10.331, 5.205], [2.46, 5.149, 1.082], [5.272, 1.974, 7.457], [8.024, 7.648, 5.708], [4.256, 7.244, 5.801], [5.126, 0.158, 2.816], [5.868, 8.793, 7.754], [1.944, 8.859, 6.167], [1.261, 2.614, 0.942], [2.482, 4.783, 6.118], [3.961, 7.236, 11.111], [1.364, 11.006, 4.136], [11.046, 10.084, 1.979], [1.035, 4.007, 3.549], [11.011, 6.413, 0.102], [7.278, 11.111, 4.719], [10.932, 6.877, 6.077], [9.952, 0.008, 9.69], [0.251, 3.247, 6.083], [3.495, 7.517, 8.341], [5.71, 5.4, 1.424], [0.12, 6.978, 8.72]], "Sc": [[2.162, 11.095, 5.95], [5.171, 4.363, 3.029], [6.346, 7.369, 0.898], [0.39, 8.376, 7.337], [4.003, 8.958, 6.858], [10.435, 4.443, 10.842], [4.939, 8.312, 9.698], [8.235, 9.761, 10.133], [3.964, 5.774, 7.274], [6.846, 3.214, 7.504], [3.51, 6.744, 1.852], [10.59, 10.678, 3.847], [8.612, 1.59, 9.396]]}}, "structure_relaxed_by_dft": {"cubic_cell_side_angstrom": 11.125, "positions_angstrom": {"Al": [[1.756, 3.441, 5.152], [10.311, 4.397, 3.292], [2.069, 3.732, 2.04], [9.895, 7.216, 9.901], [0.003, 10.824, 8.479], [4.707, 1.702, 1.982], [2.471, 1.698, 0.043], [8.365, 1.477, 4.452], [7.85, 4.133, 5.043], [10.491, 1.827, 6.59], [9.601, 7.305, 4.98], [2.519, 10.468, 9.311]], "La": [[10.685, 0.729, 0.649], [1.999, 6.324, 10.047], [7.864, 2.708, 1.406], [7.117, 10.301, 2.216], [2.019, 6.871, 4.791], [10.406, 7.793, 1.936], [5.186, 1.242, 5.156], [5.182, 4.423, 10.342], [3.073, 10.066, 2.738], [2.422, 2.74, 8.114], [10.476, 4.935, 7.542], [7.36, 6.65, 7.972], [8.072, 9.942, 6.677], [5.426, 0.775, 9.633], [6.053, 7.304, 4.241]], "O": [[8.818, 8.286, 8.711], [6.627, 5.081, 4.274], [6.969, 2.852, 9.468], [3.303, 0.765, 1.226], [9.154, 5.564, 9.541], [7.993, 0.394, 0.289], [9.396, 8.458, 0.01], [9.757, 0.853, 5.359], [3.937, 10.01, 10.161], [6.271, 6.629, 10.038], [10.334, 9.95, 7.139], [3.336, 4.81, 8.893], [2.728, 2.024, 5.593], [0.683, 0.951, 7.407], [7.282, 2.51, 5.568], [7.635, 7.956, 2.355], [9.072, 3.346, 4.037], [0.666, 4.112, 9.298], [3.603, 2.403, 10.043], [7.466, 11.121, 8.632], [4.934, 8.238, 2.379], [6.468, 9.183, 11.016], [10.012, 8.836, 4.224], [9.991, 6.053, 3.788], [3.248, 10.937, 7.773], [8.272, 4.807, 6.598], [9.285, 2.407, 7.712], [8.983, 0.909, 2.815], [6.095, 2.51, 3.125], [1.111, 9.518, 8.944], [1.553, 0.668, 10.067], [3.591, 3.024, 2.639], [1.96, 7.802, 2.655], [9.84, 4.278, 1.642], [5.712, 4.911, 7.688], [5.654, 2.253, 0.583], [3.9, 5.803, 3.594], [9.54, 2.608, 10.818], [3.95, 10.326, 5.196], [2.478, 5.126, 1.073], [5.245, 1.99, 7.464], [8.018, 7.649, 5.701], [4.25, 7.254, 5.796], [5.11, 0.158, 2.822], [5.865, 8.785, 7.756], [1.938, 8.856, 6.175], [1.251, 2.606, 0.946], [2.483, 4.79, 6.105], [3.98, 7.221, 11.109], [1.351, 11.004, 4.157], [11.047, 10.087, 1.978], [1.027, 4.007, 3.544], [11.013, 6.417, 0.099], [7.272, 11.102, 4.711], [10.918, 6.876, 6.081], [9.943, 0.01, 9.682], [0.268, 3.238, 6.074], [3.484, 7.513, 8.339], [5.726, 5.388, 1.43], [0.14, 6.964, 8.717]], "Sc": [[2.153, 11.091, 5.959], [5.171, 4.366, 3.04], [6.333, 7.362, 0.897], [0.379, 8.373, 7.347], [3.996, 8.965, 6.857], [10.443, 4.433, 10.836], [4.935, 8.309, 9.69], [8.234, 9.756, 10.123], [3.965, 5.771, 7.261], [6.825, 3.217, 7.503], [3.498, 6.738, 1.857], [10.576, 10.676, 3.848], [8.609, 1.6, 9.381]]}}, "run_times": ["melt and quench on the learned potential PET-MAD-S 1.6 (with VASP's single points, to correct its pressure), 6 runs (100 atoms): 5,728 to 9,083 s each on 4 vCPUs (AMD EPYC).", "r²SCAN+rVV10 relaxation in VASP, 6 runs (100 atoms): 486 to 2,522 s each on 16 vCPUs (AMD EPYC).", "r²SCAN response to a field in VASP, 4 runs (100 atoms): 1,860 to 6,368 s each on 16 vCPUs (AMD EPYC, Intel Xeon).", "r²SCAN response to a field in VASP (again, by damped steps, as the Born charges had missed their sum rule) (100 atoms): 4,557 s on 16 vCPUs (AMD EPYC).", "r²SCAN+rVV10 force constants in VASP, 4 runs (100 atoms): 1,145 to 2,547 s each on 16 vCPUs (AMD EPYC).", "r²SCAN+rVV10 elastic constants in VASP, 5 runs (100 atoms): 1,548 to 2,441 s each on 16 vCPUs (AMD EPYC).", "HSE06 levels in VASP, 4 runs (100 atoms): 346 to 536 s each on 16 vCPUs (AMD EPYC).", "r²SCAN optical spectrum in VASP, 4 runs (100 atoms): 1,318 to 1,855 s each on 16 vCPUs (AMD EPYC, Intel Xeon).", "r²SCAN+rVV10 elastic constants in VASP, with no result: 1,377 s on 16 vCPUs (Intel Xeon)."]}